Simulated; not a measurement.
{"formula": "AgInS2", "space_group": "Pna2_1", "property": "point defect", "of": {"defect": "Ni on In's site"}, "method": {"name": "r²SCAN supercell at one k-point, searched from several starting structures in PBEsol, corrected for its size, and set against HSE06's band edges", "program": "VASP 6.6.1, with our DFT code for the band edges and the permittivity, and pydefect 0.10.1 for the correction", "known_error": "Twenty-nine levels of Ti to Cu, nearly all in tetrahedral semiconductors, were 0.2 eV from measured ones on average, but both in gaps of over 3.5 eV were 0.8 too high; formation energies were 0.5 eV off for Schottky and Frenkel pairs, nearly all in halides, and a like calculation of neutral oxygen vacancies was 0.8 eV off."}, "notes": ["Charges from +3 to −3 were calculated, in a supercell of 48 atoms whose images lie 9.8 Å apart. There, at one mean-value k-point, away from Γ, VASP relaxed 32 defect structures with PBEsol, and then, with r²SCAN, the best at each charge that the defect held. A relaxation stops, often at its first step in the second functional, once it is predicted to gain under 4 meV more in the first or 8 meV in the second, and that gain is counted. One that runs out of steps may have up to 50 meV left. The size correction (after Kumagai and Oba) uses a static permittivity of 9.1 to 9.7 by axis.", "Where Ni has a partly filled d or f shell, its levels are less sure, since r²SCAN misplaces such a shell.", "Only the nearest neighbours are listed, so longer bonds may be left out.", "The remaining notes are on the crystal's structure and ground state.", "r²SCAN puts Cu's and Ag's filled d levels too high, so such a compound's gap is typically 0.6 to 1.1 eV too narrow, and can close."], "caution": "Some of these results are doubtful; see the notes after them.", "structure": {"cell": {"a": 7.049, "b": 8.297, "c": 6.744}, "sites": [["Ag", "4a", 0.0883, 0.124, 0], ["In", "4a", 0.0771, 0.6258, -0.0046], ["S", "4a", 0.0719, 0.6217, 0.3637], ["S", "4a", 0.0892, 0.1285, 0.3786]], "relaxed_in": "r²SCAN", "starting_structure": "a measured one from the Crystallography Open Database"}, "values": {"host_band_gap_eV": 1.6, "stable_charges": [0, -1], "further_charges_may_be_stable": true, "transition_levels": [{"charges": "0/-1", "above_valence_band_eV": 0.95, "below_conduction_band_eV": 0.66}], "formation_energy_with_fermi_level_at_valence_band_top_eV": {"0": 0.86, "-1": 1.81, "-2": 4.15}, "formation_energy_with_fermi_level_in_mid_gap_eV": 0.86, "growth_for_these_energies": {"favours_the_defect": "most", "chemical_potentials_from_elements_at_0_K_eV": {"Ni": -0.82, "In": -1.76}, "in_equilibrium_with": ["solid Ag₂S from the Materials Project", "solid Ni₃S₄ from the Materials Project", "solid NiS₂ from the Materials Project"]}, "unpaired_electrons": {"0": 3, "-1": 2}, "capture_of_a_carrier": {"charge_before": -1, "captures": "hole", "zero_phonon_line_eV": 0.95, "relaxation_energy_eV": 0.2, "mean_phonon_energy_meV": 28, "huang_rhys_factor": 7.0, "classical_barrier_to_nonradiative_capture_eV": 0.72, "emission_peak_if_radiative_eV": 0.75, "emission_width_at_300_K_eV": 0.25}}, "ground_state": {"method": "r²SCAN", "program": "our DFT code", "energy_above_hull_meV_per_atom": 0, "magnetic_order": "none"}, "notes_on_the_results": {"notes": ["Aligned by the mean electrostatic potential, HSE06's valence-band top lies 0.47 eV below r²SCAN's, and its conduction-band bottom 0.18 eV above r²SCAN's, whose gap is 0.96 eV with the supercell's settings. Unless it is said below, a deep level stays put while those edges move, so its depth changes by that edge's shift.", "At a charge of −1, with two unpaired electrons and 78% of the atoms' spin on one Ni, it has 4 S at 2.28 to 2.30 Å, where In had 4 S at 2.48 Å. At a charge of 0, with three unpaired electrons and 57% of the atoms' spin on one Ni, it has 4 S at 2.24 Å, where In had 4 S at 2.48 Å. At a charge of +1, with two unpaired electrons and 66% of the atoms' spin on one Ni, it has 4 S at 2.22 Å, where In had 4 S at 2.48 Å.", "At a charge of −1 the defect can capture a hole from the valence-band top, which frees 0.95 eV. The atoms then move, by 2.8 amu^½ Å in mass-weighted distance, and give 0.20 eV to phonons, so the emission peaks at 0.75 eV. Of that relaxation, 0.07 eV is the correction for the cell's size, mostly for the ions' polarisation beyond it. The motion and its forces are only those within the cell. By the forces that set off that motion, the phonons' mean energy is 28 meV, and so the Huang–Rhys factor is 7.0. That makes the band 0.17 eV wide at half its height in the cold, and 0.25 eV at 300 K. The two states' parabolas cross 0.72 eV up, which is the classical barrier to capture without light. Any error in HSE06's gap passes into these energies. Stiff modes rule the phonons' mean energy, so the Huang–Rhys factor is a lower bound. This isn't the light of a transition within Ni's own d or f shells, which wasn't calculated. In our tests in GaN, this method's emission peaks were 0.15 to 0.9 eV too low.", "The energy at a charge of +1 turns on whether one of its orbitals shifts with a band edge from r²SCAN to HSE06, so neither that nor its levels are settled. Whether a charge more positive than 0 is stable isn't known, since that turns on an energy that this method can't give.", "These numbers aren't settled, and are only for information. With the Fermi level at the valence-band top, the formation energy came out at 1.88 eV at a charge of +3 and 0.62 eV at +1. Counted from the valence-band top, the runs put the level (+1/0) at 0.24 eV.", "With the Fermi level at the valence-band top, the formation energy is 7.35 eV at a charge of −3. By these runs that charge is never stable, and in a larger cell the defect may not keep it.", "Another form of this crystal is 1 meV per atom lower, so this one may be unstable to a distortion that this supercell can't hold."]}, "run_times": {"this_property": ["Our DFT code, r²SCAN single point (16 atoms, 36 k-points): 14 s on 4 vCPUs (AMD EPYC).", "Our DFT code, HSE06 single point (16 atoms, 54 k-points): 3.7 min on 16 vCPUs (AMD EPYC).", "Our DFT code, r²SCAN single point with band energies (16 atoms, 54 k-points, bands at 4 k-points): 22 s on 4 vCPUs (AMD EPYC).", "Our DFT code, r²SCAN DFPT Γ-point phonons, permittivity and Born charges with their ground state (16 atoms, 72 k-points, 294-point k-mesh for the density and further k-points of its own for the field's response): 3.9 min on 16 vCPUs (AMD EPYC).", "pydefect, finite-size charge corrections, 35 runs: 2 to 3 s each on 4 vCPUs (AMD EPYC), summing to 78 s.", "Its runs, timed or not, include those on the perfect crystal, and any on an element, but not those behind its hull of competing phases."]}}